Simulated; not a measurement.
{"formula": "BaAg2SnSeS3", "space_group": "P1", "property": "infrared spectrum", "method": {"name": "r²SCAN+rVV10, from the harmonic vibrations at Γ and the Born charges, with the response to a field in r²SCAN", "program": "dft", "known_error": "In our tests of r²SCAN on 200 measured infrared and Raman lines of 41 crystals, half of the frequencies were within 1.6% and nine in ten within 7%, soft ones worst, but no intensity was compared with a measurement."}, "notes": ["By symmetry, the optical modes are 21A, seen in both Raman and infrared spectra.", "Only a few kinds of bond are examined in naming a mode's motion, so it may also stretch others.", "The lines are at their harmonic, transverse frequencies. Stability away from Γ wasn't calculated. Intensities are areas, averaged over directions and for a mole of the formula as it's written. A relative one has the largest as 100. Only the main shares of the kinetic energy are given.", "The values leave out spin–orbit coupling.", "The remaining notes are on the crystal's structure and ground state.", "r²SCAN+rVV10 puts Cu's and Ag's filled d levels too high, so such a compound's gap is typically 0.6 to 1.1 eV too narrow, and can close."], "structure": {"cell": {"a": 6.4, "b": 6.44, "c": 6.487, "alpha": 115.2, "beta": 111.86, "gamma": 101.19}, "sites": [["Ag", "1a", 0, 0, 0], ["Ag", "1a", 0.3861, 0.356, 1.0005], ["Ba", "1a", 0.7019, 0.1931, 0.512], ["Sn", "1a", 0.1956, 0.6853, 0.4907], ["Se", "1a", 0.2312, 0.7214, 0.9069], ["S", "1a", 0.1741, 0.0612, 0.5101], ["S", "1a", 0.5612, 0.6531, 0.4849], ["S", "1a", 0.8306, 0.3162, 0.105]], "relaxed_in": "r²SCAN+rVV10", "starting_structure": "a calculated one from the Open Quantum Materials Database"}, "values": {"infrared_active_lines": 21, "strongest_line_cm-1": 349, "its_intensity_km_per_mol": 301, "total_intensity_km_per_mol": 1794, "highest_polar_longitudinal_frequency_cm-1": 367, "lines": [{"frequency_cm-1": 42, "symmetry": "A", "relative_intensity": 2, "raman_active": true, "kinetic_energy": "Ag 63%, Ba 23%"}, {"frequency_cm-1": 50, "symmetry": "A", "relative_intensity": 4, "raman_active": true, "kinetic_energy": "Ag 53%, Ba 21%"}, {"frequency_cm-1": 51, "symmetry": "A", "relative_intensity": 1, "raman_active": true, "kinetic_energy": "Ag 50%, Ba 34%"}, {"frequency_cm-1": 58, "symmetry": "A", "relative_intensity": 3, "raman_active": true, "kinetic_energy": "Ag 56%, Ba 22%"}, {"frequency_cm-1": 61, "symmetry": "A", "relative_intensity": 0, "raman_active": true, "kinetic_energy": "Ag 96%"}, {"frequency_cm-1": 71, "symmetry": "A", "relative_intensity": 26, "raman_active": true, "kinetic_energy": "Ag 39%, Ba 28%"}, {"frequency_cm-1": 82, "symmetry": "A", "relative_intensity": 0, "raman_active": true, "kinetic_energy": "Ag 45%, Sn 26%"}, {"frequency_cm-1": 97, "symmetry": "A", "relative_intensity": 11, "raman_active": true, "kinetic_energy": "Ba 41%, Sn 37%"}, {"frequency_cm-1": 113, "symmetry": "A", "relative_intensity": 2, "raman_active": true, "kinetic_energy": "Sn 44%, Ag 21%"}, {"frequency_cm-1": 122, "symmetry": "A", "relative_intensity": 25, "raman_active": true, "kinetic_energy": "Se 60%, Ba 23%"}, {"frequency_cm-1": 146, "symmetry": "A", "relative_intensity": 34, "raman_active": true, "kinetic_energy": "S 85%"}, {"frequency_cm-1": 151, "symmetry": "A", "relative_intensity": 28, "raman_active": true, "kinetic_energy": "S 85%"}, {"frequency_cm-1": 170, "symmetry": "A", "relative_intensity": 17, "raman_active": true, "kinetic_energy": "Se 50%, S 26%, Ag 20%"}, {"frequency_cm-1": 174, "symmetry": "A", "relative_intensity": 72, "raman_active": true, "kinetic_energy": "S 78%"}, {"frequency_cm-1": 211, "symmetry": "A", "relative_intensity": 8, "raman_active": true, "kinetic_energy": "S 94%", "motion": "stretches Ag–S"}, {"frequency_cm-1": 228, "symmetry": "A", "relative_intensity": 64, "raman_active": true, "kinetic_energy": "Se 51%, Sn 29%"}, {"frequency_cm-1": 248, "symmetry": "A", "relative_intensity": 39, "raman_active": true, "kinetic_energy": "S 63%, Ag 20%", "motion": "stretches Ag–S"}, {"frequency_cm-1": 257, "symmetry": "A", "relative_intensity": 54, "raman_active": true, "kinetic_energy": "S 78%, Ag 18%", "motion": "stretches Ag–S"}, {"frequency_cm-1": 335, "symmetry": "A", "relative_intensity": 28, "raman_active": true, "kinetic_energy": "S 93%", "motion": "stretches Sn–S"}, {"frequency_cm-1": 346, "symmetry": "A", "relative_intensity": 77, "raman_active": true, "kinetic_energy": "S 81%, Sn 19%", "motion": "stretches Sn–S"}, {"frequency_cm-1": 349, "symmetry": "A", "relative_intensity": 100, "raman_active": true, "kinetic_energy": "S 80%, Sn 19%", "motion": "stretches Sn–S"}]}, "ground_state": {"method": "r²SCAN+rVV10", "program": "dft", "energy_above_hull_meV_per_atom": 4, "magnetic_order": "none"}, "notes_on_the_results": {"notes": ["The Born charges, as means over directions and each element's atoms, are 1.03 for Ag, 2.82 for Ba, 3.08 for Sn, −1.83 for Se and −2.04 for S. A line's dipole needn't follow from the mean Born charges, since their principal values run from 0.50 to 1.40 for Ag, from −2.32 to −1.40 for Se and from −2.63 to −1.48 for S."]}, "run_times": {"this_property": ["r²SCAN+rVV10 finite-difference Γ-point phonons with their ground state (8 atoms, 5×5×5 k-mesh): 3.0 min on 16 vCPUs (AMD EPYC).", "r²SCAN DFPT permittivity and Born charges with their ground state (8 atoms, 5×5×5 k-mesh, further k-points of its own for the field's response): 62 s on 16 vCPUs (AMD EPYC).", "Together these used 64 vCPU-minutes."]}}